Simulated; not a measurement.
{"material": "amorphous B₂Sr₂O₅ on GaN", "family": "amorphous insulators on GaN and silicon carbide", "design": {"channel": "GaN", "host": "Sr", "guest": "B", "share": 0.5, "nitrogen": 0}, "what": "one cell of amorphous B₂Sr₂O₅", "formula": "Sr26B26O65", "method": "Quenched from the melt with the learned potential PET-MAD, which also gave the vibrations, and relaxed with its cell in r²SCAN (our DFT code). The gap with vibrations is from one snapshot, so its difference from the gap at rest is noisy. A gap is at Γ. It passes over one filled level for every 20 anions, and up to as many empty ones that are spread over fewer than ten atoms. The optical permittivity is from r²SCAN in VASP.", "check_against_measurements": {"summary": "Barriers for holes were compared with 18 photoemission values from three groups, mostly of simple oxides on GaN. A change of insulator within one group's values was 0.63 eV off, against 1.03 eV for predicting no change, but among the metal oxides alone it was hardly better than predicting no change. Barriers for electrons failed the same check (1.6 eV off, no better than no change), and oxynitrides, the interface's own dipole and the other properties are unchecked.", "properties": {"barrier for holes": {"bar": "missed, with an error in a change of 0.63 eV, where 0.5 was allowed and predicting no change gives 1.03", "least_change_taken_as_resolved": "0.65 eV"}}, "failed": {"barrier for electrons": "an error in a change of 1.63 eV, against a bar of 0.50 and 1.60 for predicting no change"}}, "known_limit": "Against 12 measured cases on GaN and SiC, ten of this method's conduction edges were within about 0.8 eV, as often high as low. MgO's was about 3 eV too low, and that of an oxide of Al and Ti 1.5 eV too high. So a change in the barrier for electrons between insulators was no better than predicting none.", "caveats": ["By our own rule, a cell is partly crystallised if its cations' strongest Bragg peak is over half a perfect crystal's. Glassy ones have 0.15 to 0.4 of it, and some lie between.", "The hybrid's gaps of these glasses can miss those of real films by about 2 eV either way. Silica's is 9.9 eV against a measured 8.9 (Afanas'ev and Stesmans, 2000), and MgO's barriers on GaN are 2.3 eV for holes and 0.1 for electrons, against a measured 1.2 and 2.8 (Supardan and colleagues, 2019)."], "quench_ps": 14.7, "partly_crystallised": false, "density_g_cm3": 3.531, "optical_permittivity_zz": 2.605, "gap_ev": {"r2scan": 4.196, "hse06": 5.312, "dielectric_dependent_pbe0": 7.343, "dielectric_dependent_pbe0_with_vibrations": 6.618}, "cations": {"B": {"anions_around": 3.0, "median_bond_angstrom": 1.376}, "Sr": {"anions_around": 6.923, "median_bond_angstrom": 2.569}}, "largest_force_left_ev_angstrom": 0.026, "structure_from_learned_potential": {"lattice_angstrom": [[11.971, 0.0, 0.0], [0.0, 11.971, 0.0], [0.0, 0.0, 11.971]], "sites_fractional": [["O", 0.4553, 0.6896, 0.9036], ["O", 0.9404, 0.3727, 0.353], ["O", 0.1371, 0.382, 0.368], ["Sr", 0.746, 0.9916, 0.7204], ["B", 0.7565, 0.1929, 0.139], ["O", 0.2993, 0.1094, 0.5868], ["O", 0.5112, 0.2052, 0.0819], ["B", 0.0422, 0.3434, 0.3128], ["Sr", 0.9506, 0.3667, 0.0539], ["B", 0.7212, 0.7771, 0.2124], ["O", 0.9295, 0.1575, 0.9994], ["B", 0.66, 0.7241, 0.4165], ["B", 0.005, 0.7007, 0.4671], ["O", 0.3697, 0.5777, 0.5387], ["B", 0.3128, 0.5182, 0.6283], ["O", 0.8618, 0.8324, 0.7723], ["B", 0.8697, 0.8361, 0.1671], ["Sr", 0.6291, 0.3921, 0.08], ["B", 0.7317, 0.4433, 0.5549], ["B", 0.9767, 0.4591, 0.8006], ["O", 0.9935, 0.5551, 0.763], ["O", 0.2007, 0.5144, 0.6177], ["O", 0.2025, 0.0245, 0.8023], ["O", 0.9424, 0.1881, 0.5221], ["B", 0.2255, 0.2917, 0.9535], ["Sr", 0.7183, 0.3271, 0.7604], ["O", 0.642, 0.5367, 0.2336], ["O", 0.2872, 0.9609, 0.3213], ["O", 0.3629, 0.7301, 0.6634], ["O", 0.5753, 0.8652, 0.7389], ["O", 0.2088, 0.9676, 0.1361], ["B", 0.1401, 0.9488, 0.7467], ["O", 0.5801, 0.2146, 0.6613], ["Sr", 0.7845, 0.7579, 0.9479], ["Sr", 0.3936, 0.4863, 0.9134], ["O", 0.1672, 0.2021, 0.9884], ["Sr", 0.5459, 0.6436, 0.7099], ["Sr", 0.5265, 0.485, 0.4317], ["O", 0.5107, 0.9745, 0.4802], ["O", 0.9649, 0.8755, 0.1311], ["O", 0.4755, 0.9734, 0.8756], ["O", 0.1573, 0.2354, 0.6527], ["O", 0.1787, 0.3988, 0.9877], ["O", 0.3622, 0.2239, 0.2282], ["Sr", 0.3111, 0.0408, 0.9715], ["B", 0.4366, 0.2129, 0.1546], ["Sr", 0.1486, 0.8934, 0.4633], ["O", 0.9797, 0.0465, 0.3819], ["O", 0.8426, 0.7372, 0.2266], ["O", 0.5589, 0.6929, 0.4513], ["O", 0.2096, 0.5911, 0.9316], ["Sr", 0.3862, 0.9359, 0.6791], ["Sr", 0.6033, 0.008, 0.0799], ["B", 0.3789, 0.7573, 0.9284], ["Sr", 0.8448, 0.6486, 0.6463], ["O", 0.9718, 0.784, 0.5395], ["Sr", 0.1941, 0.5759, 0.4093], ["O", 0.0552, 0.2821, 0.2152], ["Sr", 0.1239, 0.766, 0.0562], ["O", 0.3501, 0.5267, 0.2868], ["O", 0.7359, 0.1107, 0.2114], ["B", 0.3007, 0.9685, 0.2067], ["B", 0.5938, 0.6263, 0.1865], ["O", 0.7331, 0.1737, 0.0199], ["B", 0.552, 0.2251, 0.5518], ["O", 0.4094, 0.9755, 0.1651], ["O", 0.9854, 0.5892, 0.4915], ["O", 0.787, 0.2986, 0.1674], ["O", 0.4247, 0.4617, 0.1141], ["O", 0.4702, 0.2936, 0.5119], ["O", 0.0625, 0.729, 0.3715], ["O", 0.1214, 0.0965, 0.5082], ["Sr", 0.0252, 0.3821, 0.5536], ["O", 0.6627, 0.913, 0.9109], ["B", 0.6089, 0.0312, 0.4909], ["B", 0.9682, 0.8541, 0.8057], ["B", 0.1587, 0.5175, 0.0002], ["Sr", 0.365, 0.2729, 0.6981], ["O", 0.7597, 0.6977, 0.4615], ["O", 0.646, 0.4964, 0.6097], ["B", 0.8272, 0.1575, 0.9495], ["Sr", 0.7949, 0.2268, 0.3807], ["O", 0.7203, 0.6153, 0.8275], ["B", 0.3487, 0.696, 0.5572], ["O", 0.781, 0.481, 0.9661], ["B", 0.4153, 0.5403, 0.196], ["O", 0.0205, 0.9529, 0.7654], ["O", 0.8119, 0.1517, 0.8367], ["O", 0.6005, 0.1513, 0.47], ["B", 0.1911, 0.1493, 0.5876], ["Sr", 0.8475, 0.8873, 0.4118], ["O", 0.0938, 0.5432, 0.0891], ["B", 0.7024, 0.5225, 0.8929], ["O", 0.3242, 0.2891, 0.899], ["O", 0.7609, 0.8797, 0.1521], ["Sr", 0.3869, 0.1229, 0.4067], ["O", 0.7193, 0.4126, 0.4443], ["O", 0.4786, 0.6411, 0.1861], ["Sr", 0.0367, 0.0805, 0.165], ["O", 0.3073, 0.7552, 0.4708], ["Sr", 0.4499, 0.8264, 0.339], ["O", 0.6652, 0.7985, 0.3176], ["Sr", 0.2355, 0.3792, 0.1914], ["O", 0.7111, 0.9913, 0.5161], ["B", 0.0086, 0.114, 0.4713], ["O", 0.3776, 0.4784, 0.7112], ["Sr", 0.0404, 0.1589, 0.8193], ["B", 0.5679, 0.913, 0.8438], ["O", 0.1807, 0.8745, 0.6727], ["O", 0.2966, 0.8195, 0.9503], ["O", 0.0242, 0.787, 0.8787], ["Sr", 0.1633, 0.6824, 0.7509], ["O", 0.6551, 0.7123, 0.1369], ["O", 0.6019, 0.4624, 0.8825], ["O", 0.8287, 0.4213, 0.6142], ["O", 0.9646, 0.3598, 0.8339], ["Sr", 0.8398, 0.5462, 0.3396]]}, "structure_after_r2scan": {"lattice_angstrom": [[11.742, -0.087, 0.03], [-0.087, 11.701, 0.105], [0.03, 0.105, 12.322]], "sites_fractional": [["O", 0.4305, 0.6921, 0.8689], ["O", 0.9267, 0.3945, 0.2846], ["O", 0.1185, 0.3811, 0.3558], ["Sr", 0.7579, 0.9872, 0.7336], ["B", 0.7058, 0.1828, 0.1146], ["O", 0.267, 0.0998, 0.5555], ["O", 0.478, 0.16, 0.0436], ["B", 0.0325, 0.3448, 0.2887], ["Sr", 0.9406, 0.3756, 0.073], ["B", 0.716, 0.8026, 0.2469], ["O", 0.9287, 0.1623, 0.9973], ["B", 0.6674, 0.7287, 0.4443], ["B", 0.0195, 0.7034, 0.4676], ["O", 0.3663, 0.5753, 0.5352], ["B", 0.3193, 0.4995, 0.6179], ["O", 0.894, 0.8424, 0.7669], ["B", 0.8587, 0.8431, 0.1699], ["Sr", 0.6214, 0.4257, 0.0902], ["B", 0.7326, 0.4409, 0.556], ["B", 0.0098, 0.4653, 0.8073], ["O", 0.0413, 0.5503, 0.7506], ["O", 0.2266, 0.4401, 0.5874], ["O", 0.243, 0.0548, 0.7948], ["O", 0.9296, 0.2172, 0.4737], ["B", 0.2011, 0.3058, 0.9665], ["Sr", 0.6943, 0.3271, 0.7539], ["O", 0.6369, 0.5613, 0.2415], ["O", 0.2902, 0.9686, 0.3212], ["O", 0.3814, 0.7462, 0.6373], ["O", 0.5879, 0.8615, 0.7442], ["O", 0.2045, 0.9589, 0.1427], ["B", 0.1738, 0.9695, 0.7574], ["O", 0.5438, 0.1944, 0.673], ["Sr", 0.8422, 0.7317, 0.9454], ["Sr", 0.3874, 0.4885, 0.9106], ["O", 0.1833, 0.2019, 0.0147], ["Sr", 0.5506, 0.6383, 0.6996], ["Sr", 0.5255, 0.4795, 0.4319], ["O", 0.5167, 0.9825, 0.4893], ["O", 0.9447, 0.8634, 0.1035], ["O", 0.4837, 0.886, 0.9091], ["O", 0.1168, 0.2076, 0.637], ["O", 0.1642, 0.4013, 0.03], ["O", 0.4332, 0.22, 0.2267], ["Sr", 0.3176, 0.0391, 0.9845], ["B", 0.4992, 0.1759, 0.1488], ["Sr", 0.171, 0.8948, 0.4751], ["O", 0.9408, 0.0652, 0.3473], ["O", 0.8263, 0.7418, 0.2269], ["O", 0.5623, 0.6888, 0.464], ["O", 0.2128, 0.5876, 0.9535], ["Sr", 0.4081, 0.9516, 0.6696], ["Sr", 0.592, 0.9559, 0.075], ["B", 0.399, 0.7947, 0.9059], ["Sr", 0.8766, 0.6484, 0.6553], ["O", 0.9969, 0.7862, 0.5429], ["Sr", 0.1999, 0.5652, 0.4009], ["O", 0.0562, 0.263, 0.2131], ["Sr", 0.138, 0.7679, 0.0562], ["O", 0.3535, 0.4964, 0.2885], ["O", 0.6163, 0.1433, 0.1834], ["B", 0.2989, 0.9569, 0.2101], ["B", 0.5759, 0.6511, 0.2076], ["O", 0.7302, 0.1213, 0.0231], ["B", 0.5367, 0.2228, 0.5656], ["O", 0.4065, 0.9417, 0.1664], ["O", 0.0004, 0.5884, 0.4927], ["O", 0.7582, 0.2809, 0.1406], ["O", 0.4178, 0.4689, 0.1075], ["O", 0.4575, 0.2922, 0.5205], ["O", 0.063, 0.7347, 0.3681], ["O", 0.0842, 0.0865, 0.4809], ["Sr", 0.0243, 0.3804, 0.5482], ["O", 0.6861, 0.8729, 0.914], ["B", 0.6169, 0.0408, 0.5071], ["B", 0.9985, 0.8609, 0.8104], ["B", 0.1422, 0.5226, 0.0154], ["Sr", 0.318, 0.2683, 0.6859], ["O", 0.7657, 0.7005, 0.493], ["O", 0.6318, 0.4656, 0.6082], ["B", 0.8257, 0.1475, 0.9513], ["Sr", 0.7779, 0.2463, 0.3532], ["O", 0.7382, 0.6073, 0.8128], ["B", 0.3581, 0.6974, 0.5426], ["O", 0.7703, 0.5303, 0.9911], ["B", 0.4072, 0.5332, 0.1972], ["O", 0.0567, 0.9681, 0.794], ["O", 0.8048, 0.1562, 0.8429], ["O", 0.6086, 0.1639, 0.489], ["B", 0.1559, 0.1347, 0.5618], ["Sr", 0.8586, 0.8954, 0.4354], ["O", 0.0525, 0.5622, 0.0716], ["B", 0.7072, 0.5338, 0.8963], ["O", 0.2456, 0.3235, 0.8667], ["O", 0.7639, 0.9117, 0.1962], ["Sr", 0.3968, 0.1307, 0.4003], ["O", 0.7316, 0.4251, 0.4444], ["O", 0.4585, 0.6454, 0.1967], ["Sr", 0.0284, 0.0717, 0.1559], ["O", 0.3136, 0.7482, 0.4532], ["Sr", 0.4611, 0.8344, 0.3427], ["O", 0.6814, 0.8158, 0.3576], ["Sr", 0.2585, 0.3273, 0.198], ["O", 0.7179, 0.9987, 0.5375], ["B", 0.9824, 0.1273, 0.4326], ["O", 0.3738, 0.4927, 0.7138], ["Sr", 0.0566, 0.1763, 0.8325], ["B", 0.5902, 0.8664, 0.8537], ["O", 0.2048, 0.8887, 0.687], ["O", 0.2925, 0.8277, 0.9305], ["O", 0.0445, 0.7816, 0.8783], ["Sr", 0.2167, 0.6965, 0.7805], ["O", 0.6203, 0.7607, 0.1844], ["O", 0.6112, 0.461, 0.8881], ["O", 0.8287, 0.4267, 0.6189], ["O", 0.9744, 0.3778, 0.8588], ["Sr", 0.8504, 0.568, 0.343]]}, "run_times": ["r²SCAN and HSE06 on the channel's crystal in our DFT code (4 atoms): 11 s on 16 vCPUs (Intel Xeon).", "melt, quench and vibrations of the glass with PET-MAD, 6 runs (117 atoms): 2,378 to 2,568 s each on 4 vCPUs (AMD EPYC).", "r²SCAN relaxation of the glass in our DFT code, 6 runs (117 atoms): 240 to 799 s each on 16 vCPUs (AMD EPYC, Intel Xeon).", "levels of the glass in our DFT code, once with HSE06 and twice with dielectric-dependent PBE0, 6 runs (117 atoms): 255 to 711 s each on 16 vCPUs (AMD EPYC, Intel Xeon).", "melt and quench of the insulator on the channel with PET-MAD, 10 runs (294 atoms): 847 to 1,697 s each on 16 vCPUs (AMD EPYC, Intel Xeon).", "r²SCAN relaxation of the stack in our DFT code, 10 runs (384 atoms): 709 to 1,377 s each on 16 vCPUs (Intel Xeon)."]}